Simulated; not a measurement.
{"formula": "Cs2UBr6", "space_group": "Fm-3m", "property": "orbital make-up of the electronic states", "method": {"name": "r²SCAN+U (U = 1 eV on uranium), with Löwdin's projections of the states", "program": "dft", "known_error": "We haven't tested it with a U on an f shell, and without a U another choice of orbitals often changes a share by 10 to 60% of itself, and typically moves a centre by 0.1 eV, or by 0.3 for an early metal's d and 0.7 for a metal's p."}, "notes": ["The DFT code projects the states on free atoms' orbitals, made orthogonal by Löwdin's method, and our own script averages over energy, so counts and shares are approximate.", "A shell's centre is the mean energy of the middle 80% of its filled states, over all its element's atoms, and its marks are the means around their 10% and 90% points. Its count includes its share of the bonds, so a formally empty shell has one too.", "Energies are from the valence-band top, and states are counted down to −12 eV, or −17 for Cs 5p, U 6d and Br 4p. A shell may have gaps between its marks, so its centre is a mean and needn't be a level. Weight in a distant band can pull a mark far out, and the centre too.", "The U lowers the filled states of the shell that it acts on and raises the empty ones, so these figures depend on its size.", "In reality the 5f states of U are much changed by spin–orbit coupling and by correlation, which are left out, so their figures are only a rough guide.", "The shares of the highest filled and the lowest empty state are means over any states that are degenerate with them. Those within 0.3 eV can differ, since a flatter band nearby can outweigh that state.", "The rest of the states lies in shells that aren't named, such as most elements' outer s, or in no orbital, as between the atoms. Most metals' empty p shells aren't projected on, so their neighbours' counts and shares take in part of that weight.", "The empty d shell of Cs isn't projected on, so the other atoms' shares take in part of that weight.", "The d shell of U is wide enough to take in part of the neighbours' states, so its weight in the filled states can be too high.", "These states are calculated without spin–orbit coupling, which would split Br 4p and Cs 5p.", "The remaining notes are on the crystal's structure and ground state.", "The ground state's moments on uranium are the spins alone, without the orbital moments that spin–orbit coupling brings. The real moments on uranium, and their order, may be quite different, or they may vanish.", "In our tests on UO₂, CeO₂ and CeF₃, the gap in r²SCAN+U was about 1 to 3 eV too narrow (against the measured gaps in Chen and Kaltsoyannis, J. Phys. Chem. C 126, 11426, 2022; Lukens et al., Chemical Science, 2023; and Itoh et al., Journal of Luminescence, 2009).", "With spin–orbit coupling a gap in r²SCAN+U is usually too narrow, so it needn't be nearer the real one than the gap without.", "r²SCAN+U can choose the wrong magnetic order, or give one to a crystal that really has none.", "With a U, an order of the f orbitals can distort a crystal far more than it really does."], "caution": "The crystal's structure or ground state is in some doubt; see the notes after the results.", "structure": {"cell": {"a": 11.227}, "sites": [["Cs", "8c", 0.25, 0.25, 0.25], ["U", "4a", 0, 0, 0], ["Br", "24e", 0.2482, 0, 0]], "relaxed_in": "r²SCAN+U (U = 1 eV on uranium)", "starting_structure": "a guess, made by putting other elements into another crystal's structure, and relaxing or resizing it with learned potentials"}, "values": {"filled_shells": {"Cs 5p": {"electrons_per_atom": 6.0, "centre_eV": -7.4, "lower_mark_eV": -7.4, "upper_mark_eV": -7.4}, "U 6d": {"electrons_per_atom": 2.3, "centre_eV": null, "lower_mark_eV": null, "upper_mark_eV": -2.2}, "U 5f": {"electrons_per_atom": 2.8, "centre_eV": -0.67, "lower_mark_eV": -1.8, "upper_mark_eV": 0.0}, "Br 4p": {"electrons_per_atom": 5.4, "centre_eV": -1.87, "lower_mark_eV": -2.8, "upper_mark_eV": -1.1}}, "shares_within_0.3_eV_of_the_valence_band_top_percent": {"U 5f": 79, "Br 4p": 20, "the rest": 1}, "shares_within_0.3_eV_of_the_conduction_band_bottom_percent": {"U 5f": 84, "Br 4p": 14, "the rest": 2}, "shares_of_the_highest_filled_state_percent": {"U 5f": 76, "Br 4p": 23, "the rest": 1}, "shares_of_the_lowest_empty_state_percent": {"U 5f": 85, "Br 4p": 13, "the rest": 2}, "other_spins_edge_below_the_valence_band_top_eV": 0.91, "other_spins_edge_above_the_conduction_band_bottom_eV": 1.0, "top_and_bottom_have_opposite_spins": false}, "ground_state": {"method": "r²SCAN+U", "program": "dft", "energy_above_hull_meV_per_atom": 0, "magnetic_order": "ferromagnetic", "kind_of_order_is_decided_in_this_method": false}, "notes_on_the_results": {"notes": ["Part of U 6d lies far down, among the s bands, which pull its lower mark down to −14.1 eV, and can pull its centre too, which comes out at −4.20 eV, so neither is given as a value.", "The highest energy at which Cs 5p holds most of the states is −7.34 eV, and the next band begins 3.80 eV above that.", "The remaining notes are on the crystal's structure and ground state.", "The crystal's relaxation began in space group P4/mnc with 18 atoms in the primitive cell, and ended within 0.03 Å of the higher symmetry of space group Fm-3m.", "The magnetic order is undecided, since the lowest states are too close to rank with confidence. The spins lie 7.9 Å or more apart and hardly couple, so they would be paramagnetic at all but the lowest temperatures.", "An order of the f orbitals shifts atoms by up to 0.02 Å, which is averaged out in the structure that is given.", "The electrons with a U may settle in several states, and this is the lowest that a search found in this cell."]}, "run_times": {"this_property": ["r²SCAN+U single point with density of states (18 atoms, 48 k-points, 245-point k-mesh for the density of states, spin-polarised): 2.6 min on 16 vCPUs (Intel Xeon)."]}}